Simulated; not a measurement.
{"formula": "K3GdF6", "space_group": "P2_1/c", "property": "the electronic and static permittivities, Born charges and optical vibrations at Γ", "method": {"name": "the dielectric response, starting from the crystal as relaxed in BLYP", "program": "our DFT code", "run_in": "BLYP", "as_run": ["Our DFT code calculated the response to a field and the vibrations at Γ by perturbation theory in BLYP, for the relaxed crystal, in its magnetic order."], "by_quantity": ["birefringence: BLYP, of the electrons alone, at long wavelengths; in size", "refractive index: BLYP, of the electrons alone, at long wavelengths"], "in_general": "Perturbation theory gives the electronic permittivity and, except in most magnets, the Born charges. Where it can't take the ground state's functional, another stands in. Harmonic vibrations give the ions' part. Against measurements, r²SCAN's electronic permittivity was typically 5% off (HSE06's 2%), at worst 31% high or 66% low, and the top frequency 3%. Across 120 crystals, r²SCAN's static permittivity was typically 4% off below 20, and 21% above. Our DFT code gives the electrons' response and force constants. A repeat uses VASP. Our own scripts take slopes where runs give only forces or Berry phases, impose symmetry and sum rules, find the modes, and apply Gonze and Lee's formulas."}, "notes": ["Our DFT code calculated the response to a field and the vibrations at Γ by perturbation theory in BLYP, for the relaxed crystal, in its magnetic order."], "caution": "Some of these results are doubtful; see the notes after them.", "values": {"electronic_permittivity": 1.98, "static_permittivity": null, "refractive_index": 1.406, "birefringence": 0.009, "lowest_optical_vibration_at_Γ_in_cm⁻¹": 15, "highest_vibration_at_Γ_without_the_longitudinal_shift_in_cm⁻¹": 430, "highest_vibration_at_Γ_with_the_longitudinal_shift_in_cm⁻¹": 430}, "structure": {"cell": {"a": 6.5, "b": 6.733, "c": 11.284, "beta": 124.17}, "sites": [["K", "2a", 0, 0, 0], ["K", "4e", 0.2238, 0.0483, 0.7389], ["Gd", "2d", 0.5, 0, 0.5], ["F", "4e", 0.169, 0.1765, 0.4531], ["F", "4e", 0.2495, 0.7302, 0.42], ["F", "4e", 0.3955, 0.0694, 0.2769]], "relaxed_in": "BLYP", "starting_structure": "a calculated one from the Materials Project"}, "notes_on_the_results": {"notes": ["Electronic permittivity ε∞, with the ions held: 1.97 along b, and from 1.96 to 1.99 in the plane of a and c, with a mean of 1.98. Well below the gap and above the vibrations, the mean gives a refractive index of 1.406, and the birefringence is 0.009.", "Born charges in e, as means over directions: K1 +1.20, K2 +1.15, Gd +3.36, F1 −1.15 (principal values −1.70, −0.89 and −0.85), F2 −1.14 (principal values −1.72, −0.89 and −0.83), F3 −1.14 (principal values −1.66, −0.95 and −0.81).", "The static permittivity is too unsure to count as a result. A polar vibration, at 15 cm⁻¹, is too near zero to tell whether the crystal would distort, since for such a vibration a real frequency under 26 cm⁻¹ can't be told from an imaginary one. As calculated, the static permittivity would be 9.86 along b, and from 7.62 to 94.4 in the plane of a and c, with a mean of 37.3. The polar vibrations' mean frequency, weighted by what each adds and taken over inverse squares, is only roughly 16 cm⁻¹.", "Optical vibrations at Γ, without the longitudinal shift, run from 15 to 430 cm⁻¹, and number 57. The lowest one's kinetic energy is 57% F, 25% K and 18% Gd, and the highest one's 100% F. With the field that a long polar wave brings, the polar vibrations reach 409 cm⁻¹ at most, so the highest frequency is still the 430 of one that isn't polar."], "on_the_method": {"caveats": ["The static permittivity is too unsure to count as a result. A polar vibration, at 15 cm⁻¹, is too near zero to tell whether the crystal would distort, since for such a vibration a real frequency under 26 cm⁻¹ can't be told from an imaginary one."]}}, "run_times": {"this_calculation": ["Our DFT code, BLYP DFPT Γ-point phonons, permittivity and Born charges with their ground state (20 atoms, 24 k-points, spin-polarised): 5.7 min on 16 vCPUs (AMD EPYC)."]}}